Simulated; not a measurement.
{"formula": "Nb2AuSn", "space_group": "I4/mmm", "property": "orbital make-up of the electronic states", "method": {"name": "r²SCAN, with Löwdin's projections of the states", "program": "our DFT code", "known_error": "In our tests on 61 crystals, our DFT code and VASP agreed within 0.05 eV on a centre and 1 point on a share nine times in ten, but another choice of orbitals often changes a share by 10 to 60% of itself, and typically moves a centre by 0.1 eV, or by 0.3 for an early metal's d and 0.7 for a metal's p."}, "notes": ["Our DFT code projects the states on free atoms' orbitals, made orthogonal by Löwdin's method, and our own script averages over energy, so counts and shares are approximate.", "A shell's centre is the mean energy of the middle 80% of its filled states, over all its element's atoms, and its marks are the means around their 10% and 90% points. Its count includes its share of the bonds, so a formally empty shell has one too.", "Energies are from the Fermi level, and states are counted down to −12 eV, or −17 for Nb 4d, Sn 5s and Sn 5p. A shell may have gaps between its marks, so its centre is a mean and needn't be a level. Weight in a distant band can pull a mark far out, and the centre too.", "Densities of states are of both spins, and are converged to about 5%, except beside narrow peaks and in dips. Those at the Fermi level are averaged over about 0.1 eV, so beside a steep edge they take in its tail.", "The rest of the states lies in shells that aren't named, such as most elements' outer s, or in no orbital, as between the atoms. Most metals' empty p shells aren't projected on, so their neighbours' counts and shares take in part of that weight.", "These states are calculated without spin–orbit coupling, which would split Au 5d and Sn 5p."], "values": {"filled_shells": {"Nb 4d": {"electrons_per_atom": 4.4, "centre_eV": -2.29, "lower_mark_eV": -5.8, "upper_mark_eV": -0.7}, "Au 5d": {"electrons_per_atom": 9.5, "centre_eV": -5.68, "lower_mark_eV": -6.4, "upper_mark_eV": -3.7}, "Sn 5s": {"electrons_per_atom": 1.3, "centre_eV": -8.69, "lower_mark_eV": -10.3, "upper_mark_eV": -3.6}, "Sn 5p": {"electrons_per_atom": 2.9, "centre_eV": -3.99, "lower_mark_eV": -6.8, "upper_mark_eV": -1.3}}, "states_at_the_fermi_level_per_eV_per_atom": 0.3, "mean_states_per_eV_per_atom_in_ranges_from_the_fermi_level": {"−1.5 to 0 eV": 0.67, "−0.3 to 0 eV": 0.3, "0 to 0.3 eV": 0.28, "0 to 1.5 eV": 0.71}, "shares_at_the_fermi_level_percent": {"Nb 4d": 76, "Sn 5p": 11, "Au 5d": 7, "Sn 5s": 1, "the rest": 5}, "states_at_the_fermi_level_per_eV_per_atom_of_its_element": {"Nb 4d": 0.46, "Au 5d": 0.09, "Sn 5s": 0.013, "Sn 5p": 0.13}}, "structure": {"cell": {"a": 4.06, "c": 8.867}, "sites": [["Nb", "4d", 0, 0.5, 0.25], ["Au", "2a", 0, 0, 0], ["Sn", "2b", 0, 0, 0.5]], "relaxed_in": "r²SCAN", "starting_structure": "a calculated one from the Alexandria database"}, "ground_state": {"method": "r²SCAN", "program": "our DFT code", "energy_above_hull_meV_per_atom": 0, "magnetic_order": "none"}, "notes_on_the_results": {"notes": ["Within 1.5 eV of the Fermi level the density of states, per eV and atom and averaged over about 0.1 eV, is highest (1.30) at the upper end of that range. Within 1.5 eV of the Fermi level it is lowest (0.26) at +0.20 eV."]}, "run_times": {"this_property": ["Our DFT code, r²SCAN single point with density of states (4 atoms, 10×10×10 k-mesh, 18×18×18 k-mesh for the density of states): 29 s on 4 vCPUs (AMD EPYC)."]}}